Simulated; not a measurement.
{"formula": "EuMn2P2", "space_group": "P-3m1", "property": "magnetic ordering temperature, exchange couplings and magnons", "method": {"name": "r²SCAN+U (U = 5.4 eV on Eu) linear response, with a classical Monte Carlo", "program": "The DFT code and UppASD 6.0.2", "known_error": "For each of ten metals of 3d elements in our tests, it gave too high an ordering temperature, by a factor of up to two, and for SrFeO₃ by four."}, "notes": ["The spins are turned slightly, with all the electrons free to relax, and the energy is mapped on E = −Σ J e·e over pairs of unit vectors, so a positive J favours parallel spins.", "The response is on a k-mesh of 576 points, with 112 empty bands and a smearing of 0.1 eV.", "The model leaves out anisotropy, which can hold a collinear order against a small gain.", "The Curie–Weiss temperature is much rougher than an ordering temperature, and can have the wrong sign where couplings compete.", "A coupling's neighbours are the number of such pairs that an atom of its first site has, on average.", "The remaining notes are on the crystal's structure and ground state.", "r²SCAN can make the volume of a compound of divalent Eu 5% too small.", "r²SCAN can give a metal moments that are too large, or that the real one lacks, and can choose the wrong order.", "r²SCAN's large moments on Mn made several metals' volumes over 5% too large in our tests."], "caution": "Some of these results are doubtful; see the notes after them.", "structure": {"cell": {"a": 4.091, "c": 6.865}, "sites": [["Eu", "1a", 0, 0, 0], ["Mn", "2d", "1/3", "2/3", 0.3815], ["P", "2d", "1/3", "2/3", 0.7313]], "relaxed_in": "r²SCAN", "starting_structure": "a measured one from the Crystallography Open Database"}, "values": {"neel_temperature_K": null, "mean_field_temperature_K": null, "curie_weiss_temperature_K": -724, "model_keeps_the_order": false, "magnon_bandwidth_meV": null, "mean_spins_with_what_they_induce_μB": {"Eu": 6.99, "Mn": 4.4}, "chief_couplings": [{"pair": "Mn–Mn", "distance_Å": 2.87, "neighbours": 3, "spins": "opposed", "J_meV": -95.1}, {"pair": "Mn–Mn", "distance_Å": 4.09, "neighbours": 6, "spins": "parallel", "J_meV": -25.7}, {"pair": "Mn–Mn", "distance_Å": 5.0, "neighbours": 3, "spins": "opposed", "J_meV": -8.0}, {"pair": "Mn–Mn", "distance_Å": 7.05, "neighbours": 3, "spins": "parallel", "J_meV": -5.1}, {"pair": "Eu–Mn", "distance_Å": 3.53, "neighbours": 6, "spins": "opposed", "J_meV": -0.08}, {"pair": "Eu–Mn", "distance_Å": 4.86, "neighbours": 6, "spins": "parallel", "J_meV": 4.3}, {"pair": "Eu–Mn", "distance_Å": 5.4, "neighbours": 6, "spins": "opposed", "J_meV": 3.8}, {"pair": "Eu–Eu", "distance_Å": 4.09, "neighbours": 6, "spins": "parallel", "J_meV": 1.2}]}, "measured": ["The measured magnetic order of its Eu atoms is antiferromagnetic, with no long-range order of Mn, down to 2 K, by magnetometry, on a single crystal (Berry et al., arXiv:2209.01707, 2022).", "The measured Néel temperature of its Eu atoms is 17.5 K, from the magnetic susceptibility, on a single crystal (Berry et al., arXiv:2209.01707, 2022).", "A real order can be non-collinear, or repeat over a longer distance than any of the few arrangements that are calculated."], "ground_state": {"method": "r²SCAN", "program": "dft", "energy_above_hull_meV_per_atom": 0, "magnetic_order": "antiferromagnetic", "kind_of_order_is_decided_in_this_method": false}, "notes_on_the_results": {"notes": ["In this calculation it is a metal.", "All of one atom's couplings add up to: Eu +16.0, Mn +147 meV. In such a sum each counts as positive where it favours this order. The model fades them out between 7 and 14 Å, and each sum is of the faded ones, though the chief couplings are given whole. In the model, parallel spins lie 202 meV per spin above this order, with the structure held.", "Cooled in UppASD, the model ends in a spiral or canted state, 8.6 meV per spin below this order. That gain is 14.2% of the cooled state's energy. In that state the Mn–Mn pairs at 2.87 Å that are opposed in this order have a mean cosine of −0.88, and the Mn–Mn pairs at 4.09 Å that are parallel in this order have a mean cosine of +0.67.", "In a classical Monte Carlo (UppASD) the cooled state orders at 83 K, against 677 K in mean field. Since that state isn't the collinear order that was calculated, neither of its temperatures is given as a value. Couplings from small turns may not hold so far from the calculated order, so they suggest only that turning some spins would lower it.", "The remaining notes are on the crystal's structure and ground state.", "An atom of Mn has a shortest bond of 2.40 Å, against 2.53 in the starting structure.", "The magnetic order is undecided, since the lowest states are too close to rank with confidence.", "r²SCAN puts europium's filled 4f states too high, which often closes a gap. In that functional the crystal's electrons nearly fill whole bands, so the real one may well be a semiconductor."]}, "run_times": {"this_property": ["r²SCAN+U single point (10 atoms, 98 k-points, spin-polarised, light settings): 13 s on 4 vCPUs (AMD EPYC).", "r²SCAN+U single point with exchange couplings (10 atoms, 576 k-points, spin-polarised): 35 min on 16 vCPUs (AMD EPYC).", "UppASD, classical Heisenberg Monte Carlo temperature scan with the model's ground state (6 spins and 1,050 couplings per cell, supercells of some thousands of spins): 32 s on 16 vCPUs (Intel Xeon).", "Together these used 9.4 vCPU-hours."]}}